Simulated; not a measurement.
{"series": "Core levels after a step on hydroxylated bixbyite In₂O₃(111), with 3.4 bridging OH per nm²: HfL₄ binds at O–H and loses L as HL", "what_changes": "the ligand L", "about": "These values are gathered from the members' own records, and the series may have further members that aren't given here. A pair of members is compared in the methods that have both. The methods disagree on it if two put it in opposite orders, each by more than any stated margin, and it's otherwise too close to tell if one is within that margin. Signs are counted likewise. A percentage is null where the mean size is within the margin. Agreement between methods doesn't show that they're right.", "quantities": [{"quantity": "Hf 4f7/2 binding energy from the clean face's vacuum level, in eV", "methods_and_checks": ["Plane-wave PAW DFT in VASP 6.6.1, as the difference of total energies with and without a core hole, corrected on a surface for the hole's periodic images. Each functional takes the same structure, which r²SCAN+rVV10 in our DFT code relaxed, mostly from a learned potential's proposal. Each element's binding energies are tied to one measured line, so the functionals' agreement on their size shows little, and it's their changes between members that test them. The runs have a frozen core, and on our test molecules r²SCAN's 2p shifts of Al, Si, P and S were on average 6 to 7% larger than all-electron PySCF's, by up to 0.6 eV, and some metals' were off by as large a share or more. A small shift whose initial- and final-state parts nearly cancel can be off by a larger one. A member with unlike atoms of an element gives the sort that its note names. Unless the quantity names an element, that atom can be of another element from one member to the next, as the one that binds comes first. Outside metals each face has its own zero, its vacuum level, so a change of binding energy between faces includes that of their potentials, and spectra wouldn't show it as it stands. Members can differ in their site and coverage, and their own records have the known errors."], "members": [{"member": "Cl", "note": "4f7/2 of Hf in Cl3Hf, bonded to 3 Cl, and to 2 O of the surface; its own record has a doubt; its sort is unchecked against measurements", "r²SCAN": 21.23, "HSE06": 21.23, "PBEsol": 20.84}, {"member": "NEtMe", "note": "4f7/2 of Hf in C9H24HfN3, bonded to 3 N, and to 2 O of the surface; its sort is unchecked against measurements", "r²SCAN": 19.37, "HSE06": 19.31, "PBEsol": 19.19}, {"member": "NMe₂", "note": "4f7/2 of Hf in C6H18HfN3, bonded to 3 N, and to 2 O of the surface; its sort is unchecked against measurements", "r²SCAN": 19.63, "HSE06": 19.61, "PBEsol": 19.36}], "agreement": {"margin": 0.1, "all methods": {"on_each_member's_sign": {"agree": 3, "disagree": 0}, "on_each_pair's_order": {"agree": 3, "disagree": 0}}, "HSE06 against r²SCAN": {"on_each_member's_sign": {"agree": 3, "disagree": 0}, "on_each_pair's_order": {"agree": 3, "disagree": 0}, "mean_difference": -0.0267, "mean_absolute_difference_as_percent_of_the_mean_size": 0.1, "mean_absolute_difference_in_changes_between_members_as_percent_of_their_mean_size": 3.2}, "PBEsol against r²SCAN": {"on_each_member's_sign": {"agree": 3, "disagree": 0}, "on_each_pair's_order": {"agree": 3, "disagree": 0}, "mean_difference": -0.28, "mean_absolute_difference_as_percent_of_the_mean_size": 1.4, "mean_absolute_difference_in_changes_between_members_as_percent_of_their_mean_size": 11.3}}}, {"quantity": "shift from the substrate's own line, of a surface atom that the species has changed, in eV", "methods_and_checks": ["Plane-wave PAW DFT in VASP 6.6.1, as the difference of total energies with and without a core hole, corrected on a surface for the hole's periodic images. Each functional takes the same structure, which r²SCAN+rVV10 in our DFT code relaxed, mostly from a learned potential's proposal. Each element's binding energies are tied to one measured line, so the functionals' agreement on their size shows little, and it's their changes between members that test them. The runs have a frozen core, and on our test molecules r²SCAN's 2p shifts of Al, Si, P and S were on average 6 to 7% larger than all-electron PySCF's, by up to 0.6 eV, and some metals' were off by as large a share or more. A small shift whose initial- and final-state parts nearly cancel can be off by a larger one. A member with unlike atoms of an element gives the sort that its note names. Unless the quantity names an element, that atom can be of another element from one member to the next, as the one that binds comes first. Outside metals each face has its own zero, its vacuum level, so a change of binding energy between faces includes that of their potentials, and spectra wouldn't show it as it stands. Members can differ in their site and coverage, and their own records have the known errors."], "members": [{"member": "Cl", "note": "1s of surface O bonded to 2 In, and to Hf of the species; its own record has a doubt; its sort is unchecked against measurements", "r²SCAN": 0.87, "HSE06": 0.88, "PBEsol": 0.78}, {"member": "NEtMe", "note": "3d5/2 of surface In bonded to 5 O, and to N of the species; its sort is unchecked against measurements", "r²SCAN": 0.01, "HSE06": 0.0, "PBEsol": 0.02}, {"member": "NMe₂", "note": "1s of surface O bonded to 3 In, and to Hf of the species; its sort is unchecked against measurements", "r²SCAN": 0.27, "HSE06": 0.28, "PBEsol": 0.25}], "agreement": {"margin": 0.1, "all methods": {"on_each_member's_sign": {"agree": 2, "disagree": 0, "too_close_to_tell": 1}, "on_each_pair's_order": {"agree": 3, "disagree": 0}}, "HSE06 against r²SCAN": {"on_each_member's_sign": {"agree": 2, "disagree": 0, "too_close_to_tell": 1}, "on_each_pair's_order": {"agree": 3, "disagree": 0}, "mean_difference": 0.00333, "mean_absolute_difference_as_percent_of_the_mean_size": 2.6, "mean_absolute_difference_in_changes_between_members_as_percent_of_their_mean_size": 2.3}, "PBEsol against r²SCAN": {"on_each_member's_sign": {"agree": 2, "disagree": 0, "too_close_to_tell": 1}, "on_each_pair's_order": {"agree": 3, "disagree": 0}, "mean_difference": -0.0333, "mean_absolute_difference_as_percent_of_the_mean_size": 10.4, "mean_absolute_difference_in_changes_between_members_as_percent_of_their_mean_size": 11.6}}}, {"quantity": "N 1s binding energy from the clean face's vacuum level, in eV", "methods_and_checks": ["Plane-wave PAW DFT in VASP 6.6.1, as the difference of total energies with and without a core hole, corrected on a surface for the hole's periodic images. Each functional takes the same structure, which r²SCAN+rVV10 in our DFT code relaxed, mostly from a learned potential's proposal. Each element's binding energies are tied to one measured line, so the functionals' agreement on their size shows little, and it's their changes between members that test them. The runs have a frozen core, and on our test molecules r²SCAN's 2p shifts of Al, Si, P and S were on average 6 to 7% larger than all-electron PySCF's, by up to 0.6 eV, and some metals' were off by as large a share or more. A small shift whose initial- and final-state parts nearly cancel can be off by a larger one. A member with unlike atoms of an element gives the sort that its note names. Unless the quantity names an element, that atom can be of another element from one member to the next, as the one that binds comes first. Outside metals each face has its own zero, its vacuum level, so a change of binding energy between faces includes that of their potentials, and spectra wouldn't show it as it stands. Members can differ in their site and coverage, and their own records have the known errors."], "members": [{"member": "NEtMe", "note": "1s of N in C9H24HfN3, bonded to 2 C and Hf, and to In of the surface; its sort is unchecked against measurements", "r²SCAN": 401.95, "HSE06": 401.98, "PBEsol": 402.25}, {"member": "NMe₂", "note": "1s of N in C6H18HfN3, bonded to 2 C and Hf; its sort is unchecked against measurements", "r²SCAN": 401.81, "HSE06": 401.83, "PBEsol": 402.03}], "agreement": {"margin": 0.1, "all methods": {"on_each_member's_sign": {"agree": 2, "disagree": 0}, "on_each_pair's_order": {"agree": 1, "disagree": 0}}, "HSE06 against r²SCAN": {"on_each_member's_sign": {"agree": 2, "disagree": 0}, "on_each_pair's_order": {"agree": 1, "disagree": 0}, "mean_difference": 0.025, "mean_absolute_difference_as_percent_of_the_mean_size": 0.0, "mean_absolute_difference_in_changes_between_members_as_percent_of_their_mean_size": 7.1}, "PBEsol against r²SCAN": {"on_each_member's_sign": {"agree": 2, "disagree": 0}, "on_each_pair's_order": {"agree": 1, "disagree": 0}, "mean_difference": 0.26, "mean_absolute_difference_as_percent_of_the_mean_size": 0.1, "mean_absolute_difference_in_changes_between_members_as_percent_of_their_mean_size": 57.1}}}, {"quantity": "C 1s binding energy from the clean face's vacuum level, in eV", "methods_and_checks": ["Plane-wave PAW DFT in VASP 6.6.1, as the difference of total energies with and without a core hole, corrected on a surface for the hole's periodic images. Each functional takes the same structure, which r²SCAN+rVV10 in our DFT code relaxed, mostly from a learned potential's proposal. Each element's binding energies are tied to one measured line, so the functionals' agreement on their size shows little, and it's their changes between members that test them. The runs have a frozen core, and on our test molecules r²SCAN's 2p shifts of Al, Si, P and S were on average 6 to 7% larger than all-electron PySCF's, by up to 0.6 eV, and some metals' were off by as large a share or more. A small shift whose initial- and final-state parts nearly cancel can be off by a larger one. A member with unlike atoms of an element gives the sort that its note names. Unless the quantity names an element, that atom can be of another element from one member to the next, as the one that binds comes first. Outside metals each face has its own zero, its vacuum level, so a change of binding energy between faces includes that of their potentials, and spectra wouldn't show it as it stands. Members can differ in their site and coverage, and their own records have the known errors."], "members": [{"member": "NEtMe", "note": "1s of C in C9H24HfN3, bonded to 3 H and N; the mean of 1 at 289.51 and 2 at 289.75 in r²SCAN; its sort is unchecked against measurements", "r²SCAN": 289.67, "HSE06": 289.66, "PBEsol": 289.74}, {"member": "NMe₂", "note": "1s of C in C6H18HfN3, bonded to 3 H and N; its sort is unchecked against measurements", "r²SCAN": 289.57, "HSE06": 289.57, "PBEsol": 289.58}], "agreement": {"margin": 0.1, "all methods": {"on_each_member's_sign": {"agree": 2, "disagree": 0}, "on_each_pair's_order": {"agree": 0, "disagree": 0, "too_close_to_tell": 1}}, "HSE06 against r²SCAN": {"on_each_member's_sign": {"agree": 2, "disagree": 0}, "on_each_pair's_order": {"agree": 0, "disagree": 0, "too_close_to_tell": 1}, "mean_difference": -0.005, "mean_absolute_difference_as_percent_of_the_mean_size": 0.0, "mean_absolute_difference_in_changes_between_members_as_percent_of_their_mean_size": 10.0}, "PBEsol against r²SCAN": {"on_each_member's_sign": {"agree": 2, "disagree": 0}, "on_each_pair's_order": {"agree": 0, "disagree": 0, "too_close_to_tell": 1}, "mean_difference": 0.04, "mean_absolute_difference_as_percent_of_the_mean_size": 0.0, "mean_absolute_difference_in_changes_between_members_as_percent_of_their_mean_size": 60.0}}}]}